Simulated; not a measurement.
{"formula": "Ca2AuBi", "space_group": "Fm-3m", "property": "electronic permittivity and Born charges", "method": {"name": "HSE06 perturbation theory, with the ions held, on the structure from r²SCAN+rVV10", "program": "dft", "known_error": "In our tests of HSE06 on 19 crystals without moments, the electronic permittivity was typically 2% from the measured one, and at worst 35% too low."}, "notes": ["The values leave out spin–orbit coupling.", "The remaining notes are on the crystal's structure and ground state.", "The ground state's two gaps alone don't show whether spin–orbit coupling has inverted the bands.", "Without spin–orbit coupling, the gap in r²SCAN+rVV10 of a compound of Pb, Bi or Po can be far wider than the real one, as it is in PbTe and Bi₂Te₃.", "With spin–orbit coupling a gap in r²SCAN+rVV10 is usually too narrow, unless the bands are inverted, so it needn't be nearer the real one than the gap without."], "values": {"electronic_permittivity": null, "refractive_index": null, "principal_refractive_indices": null, "birefringence": null, "reflectance_below_the_gap": null, "electronic_polarisability_Å3_per_formula_unit": null, "electronic_permittivity_tensor": null, "born_charges_e": null}, "structure": {"cell": {"a": 7.528}, "sites": [["Ca", "8c", 0.25, 0.25, 0.25], ["Au", "4a", 0, 0, 0], ["Bi", "4b", 0.5, 0.5, 0.5]], "relaxed_in": "r²SCAN+rVV10", "starting_structure": "a calculated one from the Open Quantum Materials Database"}, "ground_state": {"method": "r²SCAN+rVV10", "program": "dft", "energy_above_hull_meV_per_atom": 41, "magnetic_order": "none"}, "notes_on_the_results": {"notes": ["No permittivity is given. The response's own run in HSE06 ended with no gap, or almost none. It had only one start, so its state needn't be the lowest.", "The remaining notes are on the crystal's structure and ground state.", "Another structure of this formula, one from our own calculations in space group P2_1/m, lies 31 meV per atom below the crystal."]}, "run_times": {"this_property": ["HSE06 single point (4 atoms, 4×4×4 k-mesh): 6 s on 16 vCPUs (AMD EPYC)."]}}